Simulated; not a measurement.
{"formula": "SrMgCd2F8", "space_group": "P2/m", "property": "orbital make-up of the electronic states", "method": {"name": "r²SCAN, with Löwdin's projections of the states", "program": "our DFT code", "known_error": "In our tests on 61 crystals, our DFT code and VASP agreed within 0.05 eV on a centre and 1 point on a share nine times in ten, but another choice of orbitals often changes a share by 10 to 60% of itself, and typically moves a centre by 0.1 eV, or by 0.3 for an early metal's d and 0.7 for a metal's p."}, "notes": ["Our DFT code projects the states on free atoms' orbitals, made orthogonal by Löwdin's method, and our own script averages over energy, so counts and shares are approximate.", "A shell's centre is the mean energy of the middle 80% of its filled states, over all its element's atoms, and its marks are the means around their 10% and 90% points. Its count includes its share of the bonds, so a formally empty shell has one too.", "What a shell has below the lowest energy that is counted, as in the 2s bands of N, O and F, is left out, so its count can be short.", "In our tests against measurement (in arXiv:1505.05245 and arXiv:2007.11150), r²SCAN put the d states of Zn and Cd 1.6 to 3.2 eV too high.", "Energies are from the valence-band top, and states are counted down to −12 eV, or −17 for Cd 4d. A shell may have gaps between its marks, so its centre is a mean and needn't be a level. Weight in a distant band can pull a mark far out, and the centre too.", "The shares of the highest filled and the lowest empty state are means over any states that are degenerate with them. Those within 0.3 eV can differ, since a flatter band nearby can outweigh that state.", "The empty d shell of Sr is projected on for the shares, and not for the counts.", "The d shell of Sr is wide enough to take in part of the neighbours' states, so its weight in the filled states can be too high.", "The remaining notes are on the crystal's structure and ground state.", "The gap of a halide in r²SCAN is typically 25 to 35% too narrow, by our tests."], "caution": "Some of these results are doubtful; see the notes after them.", "values": {"filled_shells": {"Cd 4d": {"electrons_per_atom": 10.0, "centre_eV": -4.66, "lower_mark_eV": -5.2, "upper_mark_eV": -2.2}, "F 2p": {"electrons_per_atom": 5.8, "centre_eV": -1.53, "lower_mark_eV": -3.4, "upper_mark_eV": -0.4}}, "shares_within_0.3_eV_of_the_valence_band_top_percent": {"F 2p": 81, "Cd 4d": 18, "the rest": 1}, "shares_within_0.3_eV_of_the_conduction_band_bottom_percent": {"F 2p": 7, "the rest": 93}, "shares_of_the_highest_filled_state_percent": {"F 2p": 81, "Cd 4d": 18, "the rest": 1}, "shares_of_the_lowest_empty_state_percent": {"F 2p": 5, "the rest": 95}}, "structure": {"cell": {"a": 4.989, "b": 6.985, "c": 5.09, "beta": 91.18}, "sites": [["Sr", "1a", 0, 0, 0], ["Mg", "1b", 0, 0.5, 0], ["Cd", "2l", 0.5, 0.2672, 0.5], ["F", "2m", 0.3629, 0, 0.7112], ["F", "2n", 0.3012, 0.5, 0.7345], ["F", "4o", 0.1695, 0.2877, 0.2077]], "relaxed_in": "r²SCAN", "starting_structure": "a calculated one from the Alexandria database"}, "ground_state": {"method": "r²SCAN", "program": "our DFT code", "energy_above_hull_meV_per_atom": 77, "magnetic_order": "none"}, "notes_on_the_results": {"notes": ["The rest of the states lies in shells that aren't named, such as most elements' outer s, or in no orbital, as between the atoms. At the conduction-band bottom it is so large that the named shells are a poor description. Most metals' empty p shells aren't projected on, so their neighbours' counts and shares take in part of that weight."]}, "run_times": {"this_property": ["Our DFT code, r²SCAN single point with density of states, 2 runs (12 atoms, 100 k-points, 968-point k-mesh for the density of states): 22 to 24 s each on 16 vCPUs (Intel Xeon).", "Of these, the runs added for the analysis of the shells (methods run: r²SCAN) used 5.9 vCPU-minutes.", "Of these, the runs added for the analysis of the band edges (methods run: r²SCAN) used 6.4 vCPU-minutes.", "A calculation may also rest on runs that weren't added for it."]}}